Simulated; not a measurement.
{"formula": "C15H13Br3N2O3", "space_group": "P-1", "property": "orbital make-up of the electronic states", "method": {"name": "r²SCAN+rVV10, with Löwdin's projections of the states", "program": "our DFT code", "known_error": "In our tests on 61 crystals, our DFT code and VASP agreed within 0.05 eV on a centre and 1 point on a share nine times in ten, but another choice of orbitals often changes a share by 10 to 60% of itself, and typically moves a centre by 0.1 eV, or by 0.3 for an early metal's d and 0.7 for a metal's p."}, "notes": ["Our DFT code projects the states on free atoms' orbitals, made orthogonal by Löwdin's method, and our own script averages over energy, so counts and shares are approximate.", "A shell's centre is the mean energy of the middle 80% of its filled states, over all its element's atoms, and its marks are the means around their 10% and 90% points. Its count includes its share of the bonds, so a formally empty shell has one too.", "Energies are from the valence-band top, and states are counted down to −12 eV. A shell may have gaps between its marks, so its centre is a mean and needn't be a level. Weight in a distant band can pull a mark far out, and the centre too.", "The shares of the highest filled and the lowest empty state are means over any states that are degenerate with them. Those within 0.3 eV can differ, since a flatter band nearby can outweigh that state.", "The rest of the states lies in shells that aren't named, such as most elements' outer s, or in no orbital, as between the atoms.", "These states are calculated without spin–orbit coupling, which would split Br 4p.", "The remaining notes are on the crystal's structure and ground state.", "In a crystal of molecules, the gap in r²SCAN+rVV10 was typically 35 to 45% narrower than by G₀W₀ in our tests."], "caution": "Some of these results are doubtful; see the notes after them.", "values": {"filled_shells": {"C 2p": {"electrons_per_atom": 2.7, "centre_eV": -5.27, "lower_mark_eV": -9.5, "upper_mark_eV": -1.4}, "H 1s": {"electrons_per_atom": 0.6, "centre_eV": -6.15, "lower_mark_eV": -10.1, "upper_mark_eV": -2.9}, "O 2p": {"electrons_per_atom": 4.6, "centre_eV": -4.23, "lower_mark_eV": -8.2, "upper_mark_eV": -1.4}, "N 2p": {"electrons_per_atom": 3.3, "centre_eV": -5.69, "lower_mark_eV": -10.6, "upper_mark_eV": -1.2}, "Br 4p": {"electrons_per_atom": 5.0, "centre_eV": -2.67, "lower_mark_eV": -5.8, "upper_mark_eV": -1.2}}, "shares_within_0.3_eV_of_the_valence_band_top_percent": {"C 2p": 52, "Br 4p": 18, "O 2p": 16, "N 2p": 12, "the rest": 1}, "shares_within_0.3_eV_of_the_conduction_band_bottom_percent": {"C 2p": 73, "N 2p": 11, "O 2p": 11, "the rest": 4}, "shares_of_the_highest_filled_state_percent": {"C 2p": 47, "N 2p": 24, "O 2p": 15, "Br 4p": 12, "the rest": 1}, "shares_of_the_lowest_empty_state_percent": {"C 2p": 71, "N 2p": 13, "O 2p": 12, "the rest": 4}}, "structure": {"cell": {"a": 8.869, "b": 8.867, "c": 11.519, "alpha": 96.07, "beta": 112.01, "gamma": 99.96}, "sites": [["C", "2i", 0.0409, 0.0735, 0.2157], ["C", "2i", 0.0551, 0.5826, 0.2351], ["C", "2i", 0.0578, 0.1667, 0.1301], ["C", "2i", 0.0813, 0.3907, 0.4163], ["C", "2i", 0.0985, 0.2943, 0.512], ["C", "2i", 0.0793, 0.6021, 0.6714], ["C", "2i", 0.087, 0.5015, 0.7581], ["C", "2i", 0.1816, 0.9651, 0.4131], ["C", "2i", 0.1852, 0.0562, 0.3132], ["C", "2i", 0.2107, 0.5706, 0.3201], ["C", "2i", 0.2252, 0.4788, 0.4115], ["C", "2i", 0.213, 0.2414, 0.1374], ["C", "2i", 0.3427, 0.1307, 0.3223], ["C", "2i", 0.356, 0.2219, 0.2342], ["C", "2i", 0.405, 0.0561, 0.843], ["H", "2i", 0.0448, 0.6564, 0.1648], ["H", "2i", 0.0842, 0.1129, 0.665], ["H", "2i", 0.0828, 0.9808, 0.7929], ["H", "2i", 0.223, 0.2977, 0.5829], ["H", "2i", 0.1858, 0.7465, 0.6014], ["H", "2i", 0.2224, 0.3148, 0.0698], ["H", "2i", 0.3092, 0.0287, 0.6546], ["H", "2i", 0.3465, 0.4716, 0.4792], ["H", "2i", 0.4124, 0.144, 0.92], ["H", "2i", 0.3568, 0.9401, 0.8566], ["H", "2i", 0.4526, 0.1154, 0.3988], ["H", "2i", 0.4781, 0.2797, 0.2412], ["H", "2i", 0.4699, 0.9378, 0.1545], ["O", "2i", 0.2202, 0.6851, 0.6723], ["O", "2i", 0.2977, 0.0898, 0.7257], ["O", "2i", 0.3102, 0.9652, 0.5052], ["N", "2i", 0.0303, 0.8797, 0.4005], ["N", "2i", 0.0357, 0.7916, 0.4897], ["Br", "2i", 0.1383, 0.8055, 0.9999], ["Br", "2i", 0.2998, 0.4784, 0.8672], ["Br", "2i", 0.4053, 0.6807, 0.3064]], "relaxed_in": "r²SCAN+rVV10", "starting_structure": "a measured one from the Crystallography Open Database"}, "ground_state": {"method": "r²SCAN+rVV10", "program": "our DFT code", "energy_above_hull_meV_per_atom": 317, "magnetic_order": "none"}, "notes_on_the_results": {"notes": ["What a shell has below the lowest energy that is counted, as in the 2s bands of N, O and F, is left out, so its count can be short. That limit may run through a band here, so the marks and centres of H 1s and N 2p may depend on it.", "The remaining notes are on the crystal's structure and ground state.", "Its volume ends 6% smaller than in the measured structure from which it began. The calculation leaves out thermal and zero-point expansion."]}, "run_times": {"this_property": ["Our DFT code, r²SCAN+rVV10 single point with density of states (72 atoms, 3×3×3 k-mesh, 294-point k-mesh for the density of states): 2.3 min on 16 vCPUs (AMD EPYC)."]}}